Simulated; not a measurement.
{"formula": "Zn3InGaO6", "space_group": "R3m", "property": "surface energy and band edges", "of": {"face": "(1 0 -1 4)", "terminations": ["O, with O at 0.23 Å and Ga at 0.52 Å beneath it as cut", "O, with Zn at 0.52 Å beneath it as cut"]}, "method": {"name": "r²SCAN on a slab", "program": "dft"}, "notes": ["The cut parts a slightly buckled plane of atoms, and a face that ends in the whole plane can have very different values.", "The slab's two sides differ, so its energy and stress are their means, and any pair of numbers is in the order of the terminations.", "The slab is bare and stoichiometric. A learned potential (PET-OMat) chose its cut.", "The remaining notes are on the crystal's structure and ground state.", "The gap of an oxide of Zn, Cd, In or tetravalent Sn in r²SCAN is often half the real one."], "caution": "Some of these results are doubtful; see the notes after them.", "structure": {"cell": {"a": 3.288, "c": 41.393}, "sites": [["Zn", "3a", 0, 0, 0], ["Zn", "3a", 0, 0, 0.1243], ["Zn", "3a", 0, 0, 0.5197], ["In", "3a", 0, 0, 0.2599], ["Ga", "3a", 0, 0, 0.3955], ["O", "3a", 0, 0, 0.0624], ["O", "3a", 0, 0, 0.1719], ["O", "3a", 0, 0, 0.3481], ["O", "3a", 0, 0, 0.4431], ["O", "3a", 0, 0, 0.5671], ["O", "3a", 0, 0, 0.9528]], "relaxed_in": "r²SCAN", "starting_structure": "a calculated one from the Materials Project", "slab": {"atoms": 132, "thickness_A": 16.5, "surface_cell": {"a": 6.58, "b": 14.31, "gamma": 90.0}}}, "values": {"mean_surface_energy_J_per_m2": null, "ionisation_energy_eV": null, "electron_affinity_eV": null}, "ground_state": {"method": "r²SCAN", "program": "dft", "energy_above_hull_meV_per_atom": 14, "magnetic_order": "none"}, "notes_on_the_results": {"notes": ["As cut, the slab has an electric field inside, from a polar cut or from charge that passes between its sides, and it wasn't relaxed. Another termination of this face needn't have one. Such a field tilts a slab's levels, and makes its energy depend on its thickness. So its figures are unreliable, and none is given as a value.", "The cut breaks 8.5 Zn–O (1.99 Å), 4.3 In–O (2.18 to 2.19 Å) and 2.1 Ga–O (1.90 Å) bonds per nm², for the two new faces together."], "on_the_method": {"known_error": "None applies, since it gives no value."}}, "run_times": {"this_property": ["The learned potential PET-OMat, first guess at the structure, which DFT may not use (11 atoms): 9 s on 4 vCPUs (AMD EPYC).", "The learned potential PET-OMat, screening and relaxations of candidate slabs, 6 runs (at most 128 atoms): from 31 s (1 face) to 4.0 min (14 faces) on 16 vCPUs, summing to 11 min.", "r²SCAN single point, 23 runs: from 14 s (44 atoms, 10 k-points, cell with vacuum) to 7.0 min (132 atoms, 36 k-points, cell with vacuum) on 16 vCPUs (AMD EPYC), summing to 41 min.", "r²SCAN single point, 7 runs: from 13 s (11 atoms, 98 k-points) to 36 s (11 atoms, 234 k-points) on 4 vCPUs (AMD EPYC), summing to 2.9 min.", "r²SCAN relaxation in a fixed cell (77 atoms, 6 k-points, cell with vacuum, 5 steps): 33 s on 16 vCPUs (AMD EPYC).", "r²SCAN single point, 2 runs: 15 s (11 atoms, 120 k-points) and 7.8 min (77 atoms, 8 k-points, cell with vacuum) on 4 vCPUs (AMD EPYC).", "r²SCAN relaxation in a fixed cell, 3 runs (cell with vacuum): from 24 s (44 atoms, 10 k-points, 5 steps) to 67 s (121 atoms, 6 k-points, 5 steps) on 16 vCPUs (AMD EPYC), summing to 2.3 min.", "r²SCAN single point with band energies, 2 runs (cell with vacuum): 88 s (66 atoms, 18 k-points, bands at 29 k-points) and 2.9 min (121 atoms, 8 k-points, bands at 22 k-points) on 16 vCPUs (AMD EPYC).", "r²SCAN single point with band energies, 2 runs (11 atoms, bands at 1 k-point): 6 s (64 k-points) and 7 s (100 k-points) on 4 vCPUs (AMD EPYC).", "HSE06 single point with band energies (11 atoms, 100 k-points, bands at 1 k-point): 73 s on 16 vCPUs (Intel Xeon).", "HSE06 single point, 2 runs (cell with vacuum): 99 s (77 atoms, 3 k-points) and 1.8 min (44 atoms, 10 k-points) on 16 vCPUs (AMD EPYC).", "Together these used 18 vCPU-hours.", "These runs were for 8 cuts of its faces together."]}}